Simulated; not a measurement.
{"formula": "Pd4Pt5Zn2", "space_group": "C2/m", "property": "relaxed structure and formation energy", "method": {"name": "r²SCAN", "program": "dft", "known_error": "On alloys and other crystals with few anions or none in our tests, it missed measured formation enthalpies by 0.05 eV per atom and volumes by 1.5% on average. Its competing phases and elements may have used any of our builds. Put on one zero, their energies agreed within 0.13 meV per atom in nine of ten, but about one magnetic run in fifty ended in another state."}, "notes": ["A learned potential took the relaxation's first steps, and DFT finished it. No distortion of lower symmetry was looked for, except any that an order of spins or orbitals brings, so the crystal may be unstable against one.", "The values with spin–orbit coupling rest on a further run, with no atom moved. All the others leave it out.", "The hull is built from a list of measured and predicted phases of these elements, in the same method. Most of those were relaxed by a learned potential and then loosely by DFT, which in a few left the potential's cell as it was.", "In our tests the cohesive energies of 22 transition metals missed by 0.4 eV per atom on average, and a compound carries its elements' errors in proportion.", "The states at the Fermi level are averaged over about 0.1 eV.", "A label such as Pd1 counts that element's sites, in the structure's order.", "The formation energy is relative to fcc Pd (ferromagnetic in r²SCAN, unlike the real metal; the moments lower that metal by about 10 meV per Pd atom), fcc Pt and hcp Zn.", "Our list of phases has no other structure of this formula, so none was compared."], "values": {"formation_energy_eV_per_atom": -0.251, "energy_above_hull_meV_per_atom": 42, "cohesive_energy_eV_per_atom": 4.59, "band_gap_eV": 0.0, "states_at_fermi_level_per_eV_per_atom": 1.1, "unenhanced_sommerfeld_coefficient_mJ_per_K2_per_mol_of_atoms": 2.6, "density_g_per_cm3": 15.65, "volume_Å3_per_atom": 14.77, "magnetic_order": "none", "formation_energy_with_spin_orbit_eV_per_atom": -0.246, "band_gap_with_spin_orbit_eV": 0.0, "states_at_fermi_level_with_spin_orbit_per_eV_per_atom": 1.02, "dimensions_of_bonding": 3, "is_polar": false, "nearest_neighbours_Å": {"Pd–Zn": 2.66, "Pt–Zn": 2.67, "Pd–Pt": 2.71, "Pt–Pt": 2.76}, "neighbours": {"Pd1": "8 Pt at 2.71 to 2.83 Å, 2 Zn at 2.72 Å and 2 Pd at 2.78 Å [cuboctahedron]", "Pd2": "3 Zn (2 at 2.66 and 1 at 2.81 Å), 5 Pt (2 at 2.72, 1 at 2.75 and 2 at 2.78 Å) and 4 Pd (2 at 2.77 and 2 at 2.78 Å) [cuboctahedron]", "Pt1": "4 Zn at 2.72 Å, 6 Pd (2 at 2.75 and 4 at 2.78 Å) and 2 Pt at 2.78 Å [cuboctahedron]", "Pt2": "3 Zn (2 at 2.67 and 1 at 2.84 Å), 5 Pd (1 at 2.71, 2 at 2.72 and 2 at 2.77 Å) and 4 Pt (2 at 2.76 and 2 at 2.78 Å) [cuboctahedron]", "Pt3": "7 Pt (2 at 2.76, 1 at 2.77 and 4 at 2.78 Å) and 5 Pd (3 at 2.78 and 2 at 2.83 Å) [cuboctahedron]", "Zn": "5 Pd (2 at 2.66, 2 at 2.72 and 1 at 2.81 Å), 5 Pt (2 at 2.67, 2 at 2.72 and 1 at 2.84 Å) and 2 Zn at 2.78 Å [cuboctahedron]"}, "lowest_mixture_of_other_formulas": [{"formula": "Pd2Pt3Zn", "space_group": "Fddd", "share_of_atoms": 0.909, "formation_energy_eV_per_atom": -0.274, "structure_is_by_analogy": true}, {"formula": "Pd2Zn", "space_group": "Pnma", "share_of_atoms": 0.091, "formation_energy_eV_per_atom": -0.48, "structure_is_from": "the Materials Project"}], "energy_above_that_mixture_meV_per_atom": 42}, "structure": {"cell": {"a": 9.15, "b": 2.779, "c": 12.785, "beta": 91.39}, "sites": [["Pd", "4i", 0.0958, 0, 0.6428], ["Pd", "4i", 0.2683, 0, 0.9075], ["Pt", "2a", 0, 0, 0], ["Pt", "4i", 0.1707, 0, 0.2686], ["Pt", "4i", 0.3653, 0, 0.547], ["Zn", "4i", 0.452, 0, 0.1787]], "relaxed_in": "r²SCAN", "before_relaxation": {"source": "a calculated one from the Alexandria database", "space_group": "C2/m", "cell": {"a": 9.243, "b": 2.798, "c": 12.926, "beta": 91.16}, "sites": [["Pd", "4i", 0.0956, 0, 0.6423], ["Pd", "4i", 0.2692, 0, 0.9076], ["Pt", "2a", 0, 0, 0], ["Pt", "4i", 0.1712, 0, 0.269], ["Pt", "4i", 0.3653, 0, 0.5467], ["Zn", "4i", 0.4518, 0, 0.1792]]}}, "notes_on_the_results": {"notes": ["No lower state came from starting with parallel or opposed spins."]}, "run_times": {"relaxation_and_ground_state": ["The learned potential PET-MAD, first guess at the structure, which DFT may not use (11 atoms): 12 s on 4 vCPUs (AMD EPYC).", "r²SCAN single point, 4 runs (11 atoms): from 18 s (216 k-points, light settings) to 29 s (320 k-points, light settings) on 4 vCPUs (Intel Xeon), summing to 99 s.", "r²SCAN single point, 18 runs: from 9 s (11 atoms, 216 k-points, spin-polarised, light settings) to 36 s (22 atoms, 160 k-points, spin-polarised, light settings) on 16 vCPUs, summing to 5.6 min.", "r²SCAN relaxation, 2 runs (11 atoms): 13 s (240 k-points, 5 steps) and 26 s (576 k-points, 4 steps) on 16 vCPUs.", "r²SCAN single point with band energies (11 atoms, 300 k-points, bands at 420 k-points): 18 s on 16 vCPUs (AMD EPYC).", "r²SCAN single point with density of states (11 atoms, 144 k-points, 1,152-point k-mesh for the density of states): 17 s on 16 vCPUs (AMD EPYC).", "r²SCAN+SOC single point with density of states (11 atoms, 144 k-points, 1,152-point k-mesh for the density of states): 59 s on 16 vCPUs (AMD EPYC).", "Together these used 2.2 vCPU-hours."]}}